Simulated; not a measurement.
{"formula": "Sc6PdGe2", "space_group": "P-62m", "property": "optical response and colour of a metal", "method": {"name": "r²SCAN", "program": "dft", "known_error": "In our tests on 21 metals, its reflectance near 633 nm missed the measured one by 4 percentage points in the median, but by 19 to 28 in copper, TiN and AuAl₂, and in an earlier test by 38 in VN."}, "notes": ["The spectrum is that of independent particles, without local fields or spin–orbit coupling. The free electrons' damping isn't calculated, but taken as 0.1 eV. The transitions between bands are smeared by 0.1 eV, and their lifetimes, which would smooth peaks and dips, are left out.", "A reflectance is a flat surface's at normal incidence, and the colour is that of its mirror reflection in daylight. They and ε are means over polarisations. The film is free-standing and has that mean ε, and the sunlight is AM1.5G. The sphere is far smaller than the wavelength, and a value for a range is a mean over photon energy. The dip is the lowest clear local minimum from 390 to 750 nm, and its place is only rough.", "These are the figures of the magnetic order that is given, and can change much with that order. The plasma energy and colour can be far off if the moments are false.", "The lowest plasmon is taken as the first energy at which ε₁ rises through zero with an ε₂ under 2, or under 5 if that zero is sharp. The strongest peak of energy loss can lie far higher. Over 8 eV ε₁ often grazes zero, so the plasmon can be many eV wide, and another zero could have counted. Its energy hasn't been tested against measurement.", "The remaining notes are on the crystal's structure and ground state.", "r²SCAN can give a metal moments that are too large, or that the real one lacks, and can choose the wrong order."], "values": {"unscreened_plasma_energy_of_free_electrons_eV": 2.01, "least_unscreened_plasma_energy_over_polarisations_eV": 1.2, "polarisation_of_plasmon_and_onset": "along c", "lowest_plasmon_eV": 14.25, "interband_onset_eV": null, "reflectance_percent": {"450 nm": 44, "550 nm": 43, "633 nm": 41, "650 nm": 42}, "permittivity_at_633_nm": {"ε1": 2.8, "ε2": 11}, "dip_in_reflectance": {"wavelength_nm": 610, "reflectance_percent": 40}, "interband_ε2": {"0.5 eV": 44, "0.75 eV": 34, "1 eV": 34, "1.25 eV": 23, "1.5 eV": 20, "2 eV": 11, "3 eV": 11, "5 eV": 8.2}, "colour_CIELAB": {"L*": 71, "a*": -2, "b*": -2, "C*": 3}, "sunlight_absorbed_by_an_opaque_piece_percent": 50, "daylight_through_a_10_nm_film_percent": 33, "width_of_hyperbolic_range_eV": 0.0, "absorption_of_a_small_sphere_in_water_um2_per_um3": {"400 to 700 nm": 17, "700 to 1350 nm": 6.8}, "mean_interband_ε2_from_800_to_2500_nm": 31}, "structure": {"cell": {"a": 7.45, "c": 3.892}, "sites": [["Sc", "3f", 0.4075, 0, 0], ["Sc", "3g", 0.7426, 0, 0.5], ["Pd", "1a", 0, 0, 0], ["Ge", "2d", "1/3", "2/3", 0.5]], "relaxed_in": "r²SCAN", "starting_structure": "a calculated one from the Open Quantum Materials Database"}, "ground_state": {"method": "r²SCAN", "program": "dft", "energy_above_hull_meV_per_atom": 62, "magnetic_order": "ferromagnetic"}, "notes_on_the_results": {"notes": ["The free electrons' plasma energy is 2.01 eV (1.2 across c and 3.1 along c). The plasmon is given for light polarised along c, where the crystal conducts best. That polarisation's ε₁ first rises through zero at 1.44 eV, but with an ε₂ of 13 that is too damped to count as a plasmon. The lowest zero that is sharp, or has little loss, is the plasmon at 14.25 eV.", "Up to 8 eV, the mean ε₂ of the transitions between bands has a local peak of 8.8 at 5.8 eV. For light polarised along c, the ε₂ of the transitions between bands is already over 1 at 0.3 eV, the lowest energy that is looked at, so no onset is given. A clear window, in which it stays under 1 just above the plasmon, is looked for only where the plasmon lies under 5 eV.", "At 633 nm, depending on the polarisation, it reflects 43% across c and 36% along c, a contrast of 7 points.", "The absorption of a small sphere of it in water has no strong, clear peak between 0.5 and 5 eV, but rises to 59 μm² per μm³ by 5 eV. The sphere's plasmon needs ε₁ near −3.5 and a small ε₂.", "From 0.3 eV, the lowest energy that is looked at, to 1.61 eV, ε₁ is negative for one polarisation and positive for another, and that is the widest of several such stretches. But to count as hyperbolic it has to be larger in size than ε₂ in both, and no such range is 0.05 eV wide. Within that stretch it comes nearest at 0.30 eV, where ε is 37 + 42i across c and −46 + 68i along c."]}, "run_times": {"this_property": ["r²SCAN single point with independent-particle optics (9 atoms, 637 k-points, 149 bands, k·p interpolation between the k-points, spin-polarised): 4.4 min on 4 vCPUs (AMD EPYC)."]}}